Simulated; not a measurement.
{"series": "Permittivity and gap: anatase TiO₂ with 1 Si for Ti in 8 formula units, as a (hkl) film at −2% biaxial strain", "what_changes": "the film's plane", "about": "These values are gathered from the members' own records, and the series may have further members that aren't given here. A pair of members is compared in the methods that have both. The methods disagree on it if two put it in opposite orders, each by more than any stated margin, and it's otherwise too close to tell if one is within that margin. Signs are counted likewise. A percentage is null where the mean size is within the margin. Agreement between methods doesn't show that they're right.", "quantities": [{"quantity": "1000 over the static permittivity normal to the film", "methods_and_checks": ["DFT in VASP at 0 K, in small ordered cells, from structures that the learned potential PET-MAD proposed. Each functional has its own relaxations. A ferroelectric cell's permittivity is that of one frozen domain. So a dopant or strain that makes it more polar can lower it here, and yet raise it at room temperature, by bringing the Curie point nearer. No such permittivity has a check against measurements. Of the checks against measurements that bear on such cells, r²SCAN+rVV10 passed 1 and missed 4, as the members' records say. It missed the check of changes with doping and alloying. A doped cell is one arrangement in one shape of cell, either of which can decide the sign of a change."], "members": [{"member": "(001)", "note": "Its own record lists a doubt.", "r²SCAN+rVV10": 39.1, "PBEsol": 38.8, "LDA": 42.2}, {"member": "(101)", "note": "By formal charges, its ions' shifts give a polarisation in µC/cm² of 1.7 in r²SCAN+rVV10, 1.8 in PBEsol and 1.7 in the LDA.", "r²SCAN+rVV10": 22.6, "PBEsol": 21.7, "LDA": 25.5}], "agreement": {"margin": 0.5, "all methods": {"on_each_member's_sign": {"agree": 2, "disagree": 0}, "on_each_pair's_order": {"agree": 1, "disagree": 0}}, "PBEsol against r²SCAN+rVV10": {"on_each_member's_sign": {"agree": 2, "disagree": 0}, "on_each_pair's_order": {"agree": 1, "disagree": 0}, "mean_difference": -0.6, "mean_absolute_difference_as_percent_of_the_mean_size": 1.9, "mean_absolute_difference_in_changes_between_members_as_percent_of_their_mean_size": 3.6}, "LDA against r²SCAN+rVV10": {"on_each_member's_sign": {"agree": 2, "disagree": 0}, "on_each_pair's_order": {"agree": 1, "disagree": 0}, "mean_difference": 3.0, "mean_absolute_difference_as_percent_of_the_mean_size": 9.7, "mean_absolute_difference_in_changes_between_members_as_percent_of_their_mean_size": 1.2}}}, {"quantity": "1000 over the mean static permittivity", "methods_and_checks": ["DFT in VASP at 0 K, in small ordered cells, from structures that the learned potential PET-MAD proposed. Each functional has its own relaxations. A ferroelectric cell's permittivity is that of one frozen domain. So a dopant or strain that makes it more polar can lower it here, and yet raise it at room temperature, by bringing the Curie point nearer. No such permittivity has a check against measurements. Of the checks against measurements that bear on such cells, r²SCAN+rVV10 passed 1 and missed 4, as the members' records say. It missed the check of changes with doping and alloying. A doped cell is one arrangement in one shape of cell, either of which can decide the sign of a change."], "members": [{"member": "(001)", "note": "Its own record lists a doubt.", "r²SCAN+rVV10": 33.7, "PBEsol": 32.7, "LDA": 36.9}, {"member": "(101)", "note": "By formal charges, its ions' shifts give a polarisation in µC/cm² of 1.7 in r²SCAN+rVV10, 1.8 in PBEsol and 1.7 in the LDA.", "r²SCAN+rVV10": 30.4, "PBEsol": 29.1, "LDA": 32.9}], "agreement": {"margin": 0.5, "all methods": {"on_each_member's_sign": {"agree": 2, "disagree": 0}, "on_each_pair's_order": {"agree": 1, "disagree": 0}}, "PBEsol against r²SCAN+rVV10": {"on_each_member's_sign": {"agree": 2, "disagree": 0}, "on_each_pair's_order": {"agree": 1, "disagree": 0}, "mean_difference": -1.15, "mean_absolute_difference_as_percent_of_the_mean_size": 3.6, "mean_absolute_difference_in_changes_between_members_as_percent_of_their_mean_size": 9.1}, "LDA against r²SCAN+rVV10": {"on_each_member's_sign": {"agree": 2, "disagree": 0}, "on_each_pair's_order": {"agree": 1, "disagree": 0}, "mean_difference": 2.85, "mean_absolute_difference_as_percent_of_the_mean_size": 8.9, "mean_absolute_difference_in_changes_between_members_as_percent_of_their_mean_size": 21.2}}}, {"quantity": "the permittivity between fields of ±1 MV/cm normal to the film", "methods_and_checks": ["DFT in VASP at 0 K, in small ordered cells, from structures that the learned potential PET-MAD proposed. Each functional has its own relaxations. Of the checks against measurements that bear on such cells, r²SCAN+rVV10 passed none and missed 1, as the members' records say. A doped cell is one arrangement in one shape of cell, either of which can decide the sign of a change."], "members": [{"member": "(001)", "note": "Its own record lists a doubt.", "r²SCAN+rVV10": 26.3, "PBEsol": 25.8, "LDA": 23.7}, {"member": "(101)", "r²SCAN+rVV10": 44.1, "PBEsol": 45.9, "LDA": 39.1}], "agreement": {"margin": 1.2, "all methods": {"on_each_member's_sign": {"agree": 2, "disagree": 0}, "on_each_pair's_order": {"agree": 1, "disagree": 0}}, "PBEsol against r²SCAN+rVV10": {"on_each_member's_sign": {"agree": 2, "disagree": 0}, "on_each_pair's_order": {"agree": 1, "disagree": 0}, "mean_difference": 0.65, "mean_absolute_difference_as_percent_of_the_mean_size": 3.3, "mean_absolute_difference_in_changes_between_members_as_percent_of_their_mean_size": 12.9}, "LDA against r²SCAN+rVV10": {"on_each_member's_sign": {"agree": 2, "disagree": 0}, "on_each_pair's_order": {"agree": 1, "disagree": 0}, "mean_difference": -3.8, "mean_absolute_difference_as_percent_of_the_mean_size": 10.8, "mean_absolute_difference_in_changes_between_members_as_percent_of_their_mean_size": 13.5}}}, {"quantity": "the gap, in eV", "methods_and_checks": ["DFT in VASP at 0 K, in small ordered cells, from structures that the learned potential PET-MAD proposed. Each functional has its own relaxations, but for the hybrids and any G₀W₀, which are on the r²SCAN+rVV10 structures. Of the checks against measurements that bear on such cells, HSE06 passed 1 and missed none, as the members' records say. A doped cell is one arrangement in one shape of cell, either of which can decide the sign of a change."], "members": [{"member": "(001)", "note": "Its own record lists a doubt.", "r²SCAN+rVV10": 2.32, "PBEsol": 1.96, "LDA": 2.05, "HSE06": 3.48, "dielectric-dependent hybrid": 3.39}, {"member": "(101)", "r²SCAN+rVV10": 2.26, "PBEsol": 1.9, "LDA": 1.89, "HSE06": 3.42, "dielectric-dependent hybrid": 3.32}], "agreement": {"margin": 0.02, "all methods": {"on_each_member's_sign": {"agree": 2, "disagree": 0}, "on_each_pair's_order": {"agree": 1, "disagree": 0}}, "PBEsol against r²SCAN+rVV10": {"on_each_member's_sign": {"agree": 2, "disagree": 0}, "on_each_pair's_order": {"agree": 1, "disagree": 0}, "mean_difference": -0.36, "mean_absolute_difference_as_percent_of_the_mean_size": 15.7, "mean_absolute_difference_in_changes_between_members_as_percent_of_their_mean_size": 0.0}, "LDA against r²SCAN+rVV10": {"on_each_member's_sign": {"agree": 2, "disagree": 0}, "on_each_pair's_order": {"agree": 1, "disagree": 0}, "mean_difference": -0.32, "mean_absolute_difference_as_percent_of_the_mean_size": 14.0, "mean_absolute_difference_in_changes_between_members_as_percent_of_their_mean_size": 166.7}, "HSE06 against r²SCAN+rVV10": {"on_each_member's_sign": {"agree": 2, "disagree": 0}, "on_each_pair's_order": {"agree": 1, "disagree": 0}, "mean_difference": 1.16, "mean_absolute_difference_as_percent_of_the_mean_size": 50.7, "mean_absolute_difference_in_changes_between_members_as_percent_of_their_mean_size": 0.0}, "dielectric-dependent hybrid against r²SCAN+rVV10": {"on_each_member's_sign": {"agree": 2, "disagree": 0}, "on_each_pair's_order": {"agree": 1, "disagree": 0}, "mean_difference": 1.07, "mean_absolute_difference_as_percent_of_the_mean_size": 46.5, "mean_absolute_difference_in_changes_between_members_as_percent_of_their_mean_size": 16.7}}}]}